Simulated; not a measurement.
{"formula": "Y2RuPd3Si4", "space_group": "P-4m2", "property": "Bader charges", "method": {"name": "r²SCAN, with Bader's analysis of the density", "program": "our DFT code", "known_error": "In our tests on over 100 crystals, our DFT code's and VASP's mean charges of an element differed by 0.01 e in the median, and by about 0.3 e at most, in perchlorates, where our DFT code's match a calculation with all the electrons."}, "notes": ["Sites are numbered by element in the order of the structure's list, and are given only where an element's atoms differ by 0.05 e or more.", "A Bader charge is not an oxidation state: in a salt it's usually smaller, and in an alloy it also counts how the atoms share the space.", "Our own script averages the atoms' charges, and gives any maximum of the density on a bond between two like atoms of a non-metal or metalloid to those atoms.", "Electrons between the atoms, as in an electride, count as an atom's unless the density has a maximum there."], "structure": {"cell": {"a": 4.091, "c": 9.99}, "sites": [["Y", "2g", 0, 0.5, 0.2495], ["Ru", "1a", 0, 0, 0], ["Pd", "1b", 0.5, 0.5, 0], ["Pd", "1c", 0.5, 0.5, 0.5], ["Pd", "1d", 0, 0, 0.5], ["Si", "2g", 0, 0.5, 0.6341], ["Si", "2g", 0, 0.5, 0.8709]], "relaxed_in": "r²SCAN", "starting_structure": "a calculated one, made by putting other elements into a structure from the Materials Project or the Crystallography Open Database and relaxing it with the learned potential PET-OMat"}, "values": {"mean_charges_e": {"Y": 1.77, "Ru": -0.93, "Pd": -0.87, "Si": 0.0}, "charges_of_unlike_sites_e": {"Pd1": -0.92, "Pd2": -0.83, "Pd3": -0.86, "Si1": -0.08, "Si2": 0.08}, "mean_basin_volumes_Å3": {"Y": 14.9, "Ru": 19.5, "Pd": 18.7, "Si": 15.4}}, "ground_state": {"method": "r²SCAN", "program": "our DFT code", "energy_above_hull_meV_per_atom": 5, "magnetic_order": "none"}, "run_times": {"this_property": ["Our DFT code, r²SCAN single point with Bader charges (10 atoms, 576 k-points): 65 s on 4 vCPUs (AMD EPYC)."]}}